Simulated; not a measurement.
{"formula": "Y5Si3", "space_group": "P6_3/mcm", "property": "relaxed structure and ground state", "method": {"name": "optB86b-vdW", "program": "VASP 6.6.1", "in_general": "The crystal is relaxed with density functional theory in VASP, a plane-wave PAW code, using optB86b-vdW, a nonlocal van der Waals functional, with spin. DFT starts from a learned potential's guess (PET-MAD or PET-OMat) where that lies near the starting structure, and from the starting structure too where the guess goes far. A few collinear magnetic orders are tried wherever a moment survives, and the relaxation keeps the starting symmetry unless such an order lowers it. All this is at 0 K, for perfectly ordered crystals, without zero-point energy, spin–orbit coupling or a Hubbard U. VASP gives the energies, forces and stresses, and our own optimiser moves the atoms and the cell, with the stress corrected for the finite cutoff."}, "values": {"volume_Å3_per_atom": 24.24, "density_g_per_cm3": 4.53, "formation_energy_eV_per_atom": -0.767, "band_gap_eV": 0.0, "magnetic_order": "none"}, "structure": {"cell": {"a": 8.415, "c": 6.325}, "sites": [["Y", "4d", "1/3", "2/3", 0], ["Y", "6g", 0.2439, 0, 0.25], ["Si", "6g", 0.6058, 0, 0.25]], "relaxed_in": "optB86b-vdW", "starting_structure": "a calculated one from the Materials Project", "before_relaxation": {"space_group": "P6_3/mcm", "cell": {"a": 8.453, "c": 6.401}, "sites": [["Y", "4d", "1/3", "2/3", 0], ["Y", "6g", 0.2434, 0, 0.25], ["Si", "6g", 0.6061, 0, 0.25]]}}, "notes_on_the_results": {"notes": ["Relaxed Y₅Si₃: space group P6_3/mcm, 16 atoms in the primitive cell, 24.24 Å³ per atom, 4.53 g/cm³", "Neighbours: Y1 has 6 Si at 3.03 Å and 8 Y (2 at 3.16 and 6 at 3.61 Å). Y2 has 5 Si (2 at 2.90, 1 at 3.05 and 2 at 3.41 Å) and 6 Y (2 at 3.55 and 4 at 3.61 Å). Si has 9 Y at 2.90 to 3.41 Å. The shortest Si–Si distance is 3.63 Å.", "Formation energy: −0.767 eV per atom, from hcp Y (space group P6_3/mmc) and Si (space group Fd-3m).", "Magnetism: no moments. No lower state came from starting with parallel spins.", "Band gap (optB86b-vdW): none, so it is a metal. The density of states at the Fermi level, averaged over about 0.1 eV, is 0.57 per eV per atom."]}, "run_times": {"this_calculation": ["VASP, optB86b-vdW single point, 4 runs (16 atoms): from 78 s (80 k-points, light settings) to 1.9 min (80 k-points, spin-polarised, light settings) on 32 vCPUs, summing to 6.5 min.", "The learned potential PET-OMat, finite-difference Hessian to precondition DFT's relaxation (16 atoms): 9 s on 4 vCPUs (AMD EPYC).", "VASP, optB86b-vdW relaxation (16 atoms, 80 k-points, 6 steps): 7.2 min on 32 vCPUs (AMD EPYC).", "VASP, optB86b-vdW single point with band energies (16 atoms, 175 k-points, bands at 64 k-points): 3.5 min on 32 vCPUs (AMD EPYC).", "Together these used 9.2 vCPU-hours."]}}